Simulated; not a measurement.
{"formula": "TiVW", "space_group": "P4/nmm", "property": "magnetic ground state among collinear orders", "method": {"name": "r²SCAN", "program": "dft", "known_error": "On metals with no moment on V to Ni or in an f shell in our tests, it told rightly whether a magnet has a net moment or is an antiferromagnet in 4 of 7, gave moments to 7 of 18 that have no magnetic order, and made weak magnets' moments several times too large. Its competing phases and elements may have used any of our builds. Put on one zero, their energies agreed within 0.13 meV per atom in nine of ten, but about one magnetic run in fifty ended in another state."}, "notes": ["The moments are spins alone, and a site's is that within a sphere whose radius is about 0.4 of its atom's shortest bond.", "The values with spin–orbit coupling rest on a further run, with no atom moved and the spins started along c. All the others leave it out.", "Plain r²SCAN's moments in the antiferromagnetic metals that we tested were about right where the measured ones are large, but 1 to 2 μB too high where those are about 2 μB or less. Plain r²SCAN also gives moments, small or large, to many metals that have no magnetic order."], "caution": "Some of these results are doubtful; see the notes after them.", "values": {"magnetic_order": "antiferromagnetic", "kind_of_order_is_decided_in_this_method": true, "net_moment_μB_per_formula_unit": 0.0, "site_moments_μB": {"Ti": [0.45, -0.45], "V": [0.13, -0.13]}, "with_spin_orbit": {"sizes_of_spin_moments_μB": {"Ti": 0.45, "V": 0.16}}, "without_it_on_the_same_k_points": {"sizes_of_spin_moments_μB": {"Ti": 0.45, "V": 0.15}}, "list_of_orders": [{"order": "the ground state's order (spins opposed in none of the Ti–Ti pairs at 2.92 Å, none at 3.11 Å and all at 7.92 Å)", "energy_meV_per_magnetic_atom": -3.6}, {"order": "parallel spins", "energy_meV_per_magnetic_atom": 0}, {"order": "spins opposed in 1/4 of the Ti–Ti pairs at 2.92 Å, 1/4 at 3.11 Å and 3/4 at 7.92 Å (0.3 μB on Ti)", "energy_meV_per_magnetic_atom": 13.3}, {"order": "spins opposed in 1/4 of the Ti–Ti pairs at 2.92 Å, half at 3.11 Å and 3/4 at 7.92 Å (0.2 μB on Ti)", "energy_meV_per_magnetic_atom": 21}]}, "structure": {"origin_choice": 2, "cell": {"a": 3.113, "c": 9.509}, "sites": [["Ti", "2c", 0.25, 0.25, 0.1007], ["V", "2c", 0.25, 0.25, 0.4194], ["W", "2c", 0.25, 0.25, 0.732]], "relaxed_in": "r²SCAN", "starting_structure": "a calculated one from the Alexandria database"}, "ground_state": {"method": "r²SCAN", "program": "dft", "energy_above_hull_meV_per_atom": 77}, "notes_on_the_results": {"notes": ["By their coarse meshes of k-points, the list's energies can be several meV off.", "Spins are parallel out to 6.96 Å, and opposed in all of the Ti–Ti pairs at 7.91 Å and in none at 8.17 Å. The spins form (001) layers 1.9 to 7.6 Å apart, two up and two down.", "This is the lowest state found from ten collinear starts. The list's distances and energies, per Ti, are from rougher runs with fewer k-points, on the structure relaxed from parallel spins. With the two compared states relaxed and with the full k-points, this state lies 4.3 meV per Ti below parallel spins. The list leaves out further states, from +22 up."]}}